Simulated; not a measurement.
{"step": "H in the O vacancy → the vacancy + H on a nearby anion, in a cell of charge +1", "site": "a vacancy of O", "place": "0.3 Å into the amorphous ZrO₂ from interface 1, amorphous ZrO₂ under amorphous SiO₂", "stack": "amorphous ZrO₂ on amorphous SiO₂", "series": ["the reactions of one O vacancy (at O71, a vacancy of O) in a stack of amorphous ZrO₂ on amorphous SiO₂, by the reagent", "the step H in the O vacancy → the vacancy + H on a nearby anion, in a cell of charge +1, at the O vacancy of amorphous SiO₂ in a stack of amorphous ZrO₂ on amorphous SiO₂, by its depth at interface 1, amorphous ZrO₂ under amorphous SiO₂", "H in the O vacancy → the vacancy + H on a nearby anion, in a cell of charge +1, at the vacancy that O71 leaves in a stack of amorphous HfO₂ on amorphous SiO₂, and in stacks of the same bonding, by the share of Zr among Hf and Zr"], "model": "The clean cell has 225 atoms and is 11.0 × 11.0 Å in the plane. It repeats 12 Å of amorphous ZrO₂ and 12 Å of amorphous SiO₂, with no vacuum. The periodic stack has 12 Å of amorphous ZrO₂ and 12 Å of amorphous SiO₂, with two abrupt interfaces and no hydrogen. Both glasses were melted and quenched together, with walls to keep their cations from mixing, on the learned potential NEP89, and then annealed on the learned potential PET-MAD, while a restraint kept the layers from polarising along the normal. This one was chosen from 12 that r²SCAN relaxed, by their energies, gaps, built-in fields and odd coordinations. It was made with Hf, of which Zr then replaced all. r²SCAN aged it by keeping whichever of 483 local disturbances lowered it, and relaxed its atoms and its period at a fixed area. It is one model of many possible local structures.", "method": "Plane-wave PAW DFT in our DFT code, with waves that fade out about a cutoff of 510 eV and end at 561, the one k-point (¼, ¼, ¼) and 0.01 eV of Gaussian smearing. A model of springs sketched routes for this step, with its possible partners and the sides from which they meet. A learned potential followed those, and proposed 4 routes. The meta-GGA r²SCAN took a single point at each one's top, and relaxed the ends of the lowest 2, with all atoms free in a fixed lattice. It ran a climbing-image nudged elastic band of five inner images on 1 of them. The screened hybrid HSE06 then relaxed that route's ends and band again. The values in the double range-separated hybrid HISS are single points on HSE06's structures. A charge's periodic images are removed by this study's own solution of Komsa and Pasquarello's model for layered dielectrics. A band edge is the bulk's in the same functional, lined up by the potential in its layer. Every functional's start, top and end were solved with a search for lower electronic states. This is one step at one site of one model, and another mechanism can be lower. The energies have no vibrations, tunnelling or temperature.", "known_errors": "Against 10 measured activation energies of H₂'s reaction with dangling bonds and of the H's loss, with zero-point terms, HSE06 was 0.35 eV off on average (16% of their size). That missed our marks, but beat predicting no change between like cases. The others' mean misses were: HISS 0.36 eV (17%), r²SCAN 0.39 eV (18%). At the Si and Ge of a channel, its barriers counted from H₂ in the gas were on average 0.33 eV too low (21%), and its energies to free an H atom 0.48 eV too high (18%). Some of the measured barriers count from H₂ dissolved in the oxide, which could move that first error by 0.1 eV (6%) either way. Those are all in Si, SiGe, SiC or SiO₂, and no other material's, passivant's or step's energy was checked. In 162 cases drawn at random, a wider search from another seed found a top over 0.1 eV lower in r²SCAN for 11, by up to 1.05 eV (65% of its barrier). In 124 cases, VASP's r²SCAN barrier on the same structures differed by 0.01 eV on average (0.9%).", "notes": ["In HSE06 and r²SCAN an atom over 5 Å away moves by over 0.4 Å between the ends, so the energies may include a change in the stack itself.", "The two paths differ in whether Zr10–O220 changes, so some of the functionals' spread may come from that."], "conventions": "The reaction energy is the end's less the start's. Each is this route's own local minimum, with the reactants or the products side by side, and their lowest form can lie well under it. Atoms keep their numbers in the clean stack, but for added ones and the site's own H, which follow those, and z runs across the layers. Each near atom is given in one periodic image, so a bond may cross the cell's edge. An IAO charge is an atom's charge in our DFT code's intrinsic atomic orbitals. This thin cell's gap is wider than the bulk's, so it can hold a carrier on atoms that it would leave in a thick layer.", "bonds_in_HSE06": {"broken": ["Zr9–O204", "Zr11–O69", "Zr12–O194", "Zr20–O50", "Si131–H226"], "formed": ["Zr14–O50", "Zr19–Si131", "O100–H226"]}, "barrier_eV": {"HSE06": 2.01, "HISS": 2.26, "r²SCAN": 2.09}, "reverse_barrier_eV": {"HSE06": 0.17, "HISS": 0.18, "r²SCAN": 0.12}, "reaction_energy_eV": {"HSE06": 1.84, "HISS": 2.07, "r²SCAN": 1.98}, "agreement_of_the_functionals": {"spread_of_the_barrier": "0.25 eV, or 12% of HSE06's barrier", "all_give_the_reaction_energy_one_sign": true}, "paths": {"HSE06": {"distance_along_it_angstrom": [0.0, 0.66, 1.4, 2.2, 2.97, 3.85, 4.86], "uncorrected_energy_eV": [0.0, 0.02, 0.08, 0.45, 2.05, 1.93, 1.9], "lengths_angstrom": {"Zr9–O204": [2.52, 2.59, 2.67, 2.64, 2.63, 2.81, 2.93], "Zr11–O69": [2.73, 2.87, 3.14, 3.23, 3.24, 3.35, 3.43], "Zr12–O194": [2.42, 2.43, 2.44, 2.49, 2.51, 2.94, 3.27], "Zr14–O50": [2.93, 2.79, 2.38, 2.31, 2.32, 2.29, 2.28], "Zr19–Si131": [3.44, 3.42, 3.34, 3.15, 2.97, 2.88, 2.88], "Zr19–H226": [2.35, 2.32, 2.26, 2.19, 2.11, 2.33, 2.43], "Zr20–O50": [2.33, 2.45, 2.88, 3.0, 3.02, 3.07, 3.08], "O100–H226": [2.72, 2.7, 2.62, 2.08, 1.16, 0.98, 0.98], "Si131–H226": [1.49, 1.49, 1.49, 1.51, 2.04, 2.55, 2.68]}}, "r²SCAN": {"distance_along_it_angstrom": [0.0, 0.85, 1.75, 2.6, 3.48, 4.6, 5.53], "uncorrected_energy_eV": [0.0, 0.01, 0.1, 0.43, 2.14, 2.07, 2.05], "lengths_angstrom": {"Zr9–O204": [2.53, 2.56, 2.68, 2.66, 2.65, 2.86, 2.92], "Zr10–O220": [2.69, 2.7, 2.93, 3.3, 3.37, 3.47, 3.51], "Zr11–O69": [2.62, 2.67, 3.04, 3.18, 3.2, 3.36, 3.4], "Zr12–O194": [2.46, 2.47, 2.49, 2.54, 2.58, 3.1, 3.3], "Zr14–O50": [2.91, 2.92, 2.46, 2.34, 2.34, 2.29, 2.29], "Zr19–Si131": [3.44, 3.4, 3.34, 3.17, 2.95, 2.87, 2.88], "Zr19–H226": [2.34, 2.31, 2.25, 2.2, 2.13, 2.38, 2.45], "Zr20–O50": [2.33, 2.34, 2.75, 2.94, 2.98, 3.05, 3.06], "O100–H226": [2.8, 2.74, 2.68, 2.17, 1.14, 0.99, 0.98], "Si131–H226": [1.49, 1.49, 1.49, 1.5, 2.09, 2.59, 2.72]}}}, "hydrogen's_vibrations_in_r²SCAN": {"moving_atoms_with_all_others_held": ["H226"], "harmonic_modes_per_cm": {"start": [830, 967, 2137], "top": ["456i", 992, 1638], "end": [467, 824, 3416]}, "zero_point_energy_to_add_eV": {"barrier": {"H": -0.081, "D": -0.057}, "reverse_barrier": {"H": -0.129, "D": -0.091}, "reaction_energy": {"H": 0.048, "D": 0.034}}}, "rates": {"about": "Estimates as (kT/h) exp(−barrier/kT), with any zero-point term above, and with no entropy or tunnelling. They are for atoms that already lie as at that end, so the supply of a reactant isn't in them. A barrier under 0.15 eV has none, nor has a path with no top between its ends, or an end that is held or that lies over a dip. The isotope ratio is from the harmonic partition functions of the modes above. An error of 0.1 eV is a factor of 18 at 125 °C, and of 6 at 400 °C.", "forward at 125 °C": {"log10_per_second": {"HSE06": -11.5, "HISS": -14.7, "r²SCAN": -12.5}, "spread_in_decades": 3.2, "rate_over_that_with_D_for_every_moving_H": 2.1}, "forward at 400 °C": {"log10_per_second": {"HSE06": -1.3, "HISS": -3.2, "r²SCAN": -1.9}, "spread_in_decades": 1.9, "rate_over_that_with_D_for_every_moving_H": 1.7}}, "electrons_in_HSE06": {"gap of amorphous ZrO₂, eV": 5.06, "start": {"iao_charges": {"H226": -0.22, "Si131": 1.59, "Zr19": 1.57, "O100": -0.81}}, "top": {"iao_charges": {"H226": 0.21, "Si131": 1.16, "Zr19": 1.5, "O100": -0.79}, "localised orbitals over the valence edge of amorphous ZrO₂": [{"eV": 0.92, "spin": "both", "filling": 1.0, "largest_shares": {"Si131": 0.26, "H226": 0.23, "O100": 0.12, "O76": 0.09}}]}, "end": {"iao_charges": {"H226": 0.38, "Si131": 1.02, "Zr19": 1.47, "O100": -0.78}, "localised orbitals over the valence edge of amorphous ZrO₂": [{"eV": 1.51, "spin": "both", "filling": 1.0, "largest_shares": {"Si131": 0.41, "Zr19": 0.11, "H226": 0.1, "O76": 0.09}}]}}, "ends_in_HSE06": {"start": [{"atom": "H226", "bonds_angstrom": {"Si131": 1.492, "Zr19": 2.351}, "bond_angles_degrees": [125.9]}, {"atom": "Si131", "bonds_angstrom": {"H226": 1.492, "O61": 1.597, "O76": 1.607, "O83": 1.631}, "bond_angles_degrees": [102.6, 108.8, 109.0, 111.0, 111.8, 113.4]}, {"atom": "Zr19", "bonds_angstrom": {"O209": 1.936, "O43": 1.962, "O100": 2.016, "O47": 2.085, "O198": 2.203, "H226": 2.351}}, {"atom": "O100", "bonds_angstrom": {"Zr19": 2.016, "Zr8": 2.084, "Zr25": 2.177}, "bond_angles_degrees": [105.7, 114.2, 137.8]}], "end": [{"atom": "H226", "bonds_angstrom": {"O100": 0.975}}, {"atom": "Si131", "bonds_angstrom": {"O61": 1.654, "O76": 1.673, "O83": 1.699, "Zr19": 2.879}, "bond_angles_degrees": [96.1, 102.0, 102.4, 103.7, 104.0, 143.6]}, {"atom": "Zr19", "bonds_angstrom": {"O209": 1.91, "O43": 2.037, "O198": 2.125, "O47": 2.131, "O100": 2.143, "Si131": 2.879}}, {"atom": "O100", "bonds_angstrom": {"H226": 0.975, "Zr19": 2.143, "Zr8": 2.208, "Zr25": 2.406}, "bond_angles_degrees": [94.9, 102.0, 104.0, 105.8, 110.3, 138.2]}]}, "near_atoms_in_HSE06_angstrom": {"start": {"H226": [0.1, 0.28, 0.91], "O100": [0.79, 0.13, -1.72], "Si131": [-0.48, 0.77, 2.19], "Zr19": [1.63, 1.44, -0.44], "Zr8": [-1.11, -0.3, -2.46], "O193": [-1.91, 1.26, -1.5], "O83": [-1.58, 1.87, 1.7], "O61": [-1.17, -0.45, 2.95], "O177": [0.94, -2.61, -0.43], "O91": [-1.95, -1.73, -1.19], "O47": [0.22, 2.95, -0.66], "O198": [3.25, 0.01, -0.88], "O209": [2.39, 1.38, 1.34], "Zr25": [1.98, -1.66, -2.07], "O76": [0.6, 1.5, 3.14], "O220": [0.03, -1.97, -2.96], "Zr23": [-1.82, 3.07, -0.38], "Zr10": [-0.9, -3.47, -0.73], "O88": [0.74, -2.16, 3.01], "Si148": [2.2, 1.24, 2.93], "O43": [2.59, 2.62, -1.69], "O69": [-3.07, -0.56, -3.22], "O163": [-0.79, 0.48, -4.34], "Zr14": [3.84, 1.13, -2.62], "O64": [3.33, -0.75, -3.36], "Zr1": [1.25, 4.5, -1.67], "Zr20": [-3.76, -2.33, -2.11], "Zr9": [0.96, 1.05, -5.23], "O50": [-5.06, -0.53, -1.41], "Zr11": [-2.3, -0.06, -5.8], "O194": [-1.25, -1.87, -5.97], "O204": [-0.53, 0.37, -7.15], "Zr12": [-0.97, -1.3, -8.31]}, "top, those over 0.1 Å from the start": {"H226": [0.0, 0.0, 0.0], "O100": [0.38, -0.1, -1.09], "Si131": [-0.4, 0.72, 1.87], "Zr19": [1.57, 1.39, -0.25], "Zr8": [-1.25, -0.31, -2.46], "O83": [-1.57, 1.9, 1.6], "O61": [-1.14, -0.47, 2.7], "O177": [0.9, -2.79, -0.46], "O91": [-1.84, -1.94, -1.32], "O198": [2.95, -0.11, -0.85], "O209": [2.59, 1.32, 1.37], "Zr25": [1.93, -1.74, -1.99], "O76": [0.6, 1.46, 2.96], "O220": [0.18, -1.68, -3.11], "Zr10": [-0.94, -3.66, -0.63], "O88": [0.74, -2.15, 3.12], "O43": [2.51, 2.49, -1.63], "O69": [-3.25, -0.59, -2.93], "Zr14": [3.83, 1.01, -2.45], "O64": [3.27, -0.81, -3.31], "Zr1": [1.31, 4.41, -1.65], "Zr20": [-3.74, -2.48, -2.13], "O50": [-5.53, -0.19, -1.33], "Zr11": [-2.28, 0.01, -5.97], "O204": [-0.56, 0.37, -7.27], "Zr12": [-0.99, -1.31, -8.42]}, "end, those over 0.1 Å from the start": {"H226": [-0.04, -0.53, -0.28], "O100": [0.35, -0.2, -1.11], "Si131": [-0.29, 0.84, 2.01], "Zr19": [1.53, 1.32, -0.17], "Zr8": [-1.3, -0.33, -2.57], "O61": [-1.09, -0.34, 2.85], "O177": [0.89, -2.83, -0.46], "O91": [-1.81, -2.02, -1.4], "O198": [2.91, -0.16, -0.79], "O209": [2.55, 1.55, 1.43], "Zr25": [1.92, -1.79, -1.99], "O76": [0.63, 1.61, 3.18], "O220": [0.22, -1.66, -3.12], "Zr10": [-0.95, -3.74, -0.65], "Si148": [2.21, 1.31, 3.0], "O43": [2.46, 2.41, -1.61], "O69": [-3.3, -0.64, -2.9], "Zr14": [3.81, 0.99, -2.42], "O64": [3.22, -0.82, -3.3], "Zr1": [1.31, 4.31, -1.67], "Zr20": [-3.74, -2.55, -2.12], "O50": [-5.59, -0.21, -1.33], "Zr11": [-2.27, -0.08, -6.13], "O194": [-1.52, -1.86, -5.57], "O204": [-0.62, 0.21, -7.48], "Zr12": [-1.02, -1.35, -8.75]}}, "run_times": ["r²SCAN relaxation in our DFT code (225 atoms): 62 s on 16 vCPUs (AMD EPYC).", "r²SCAN single point with a search for lower states in our DFT code, 4 runs (225 atoms): 164 to 515 s each on 16 vCPUs (AMD EPYC, Intel Xeon).", "sketches of the reaction's routes from a model of springs: 5 s on 2 vCPUs (AMD EPYC).", "searches for saddles and their ends with a learned potential, and not DFT (225 atoms): 31 s on one shared H100.", "r²SCAN single point in our DFT code, 4 runs (225 atoms): 55 to 96 s each on 16 vCPUs (AMD EPYC, AMD EPYC 9755, Intel Xeon).", "r²SCAN relaxation of a reaction's end in our DFT code, 4 runs (225 atoms): 80 to 378 s each on 16 vCPUs (AMD EPYC, AMD EPYC 9755, Intel Xeon 6975P-C).", "r²SCAN elastic band in our DFT code (225 atoms): 1,478 s on 16 vCPUs (Intel Xeon).", "HSE06 relaxation in our DFT code (225 atoms): 460 s on 16 vCPUs (AMD EPYC).", "HSE06 single point with a search for lower states in our DFT code (225 atoms): 636 s on 32 vCPUs (AMD EPYC).", "HSE06 relaxation of a reaction's end in our DFT code, 2 runs (225 atoms): 363 to 1,432 s each on 16 vCPUs (AMD EPYC, Intel Xeon).", "HSE06 elastic band in our DFT code (225 atoms): 4,523 s on 32 vCPUs (AMD EPYC 9755).", "HSE06 single point with a search for lower states in our DFT code, 3 runs (225 atoms): 38 to 48 s each on one H100.", "HISS single point with a search for lower states in our DFT code, 3 runs (225 atoms): 55 s each on one H100.", "HISS single point with a search for lower states in our DFT code (225 atoms): 663 s on 32 vCPUs (AMD EPYC).", "r²SCAN displacements of hydrogen in our DFT code, 3 runs (225 atoms): 215 to 407 s each on 16 vCPUs (AMD EPYC, Intel Xeon)."]}